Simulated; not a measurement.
{"formula": "CeNi2Al3", "space_group": "P6/mmm", "property": "relaxed structure and ground state", "method": {"name": "r²SCAN", "program": "VASP 6.6.1", "in_general": "The crystal is relaxed with density functional theory in VASP, a plane-wave PAW code, using r²SCAN, a meta-GGA functional, with spin. DFT starts from a learned potential's guess (PET-MAD or PET-OMat) where that lies near the starting structure, and from the starting structure too where the guess goes far. A few collinear magnetic orders are tried wherever a moment survives, and the relaxation keeps the starting symmetry unless such an order lowers it. All this is at 0 K, for perfectly ordered crystals, without zero-point energy, spin–orbit coupling, a Hubbard U or long-range dispersion forces. VASP gives the energies, forces and stresses, and our own optimiser moves the atoms and the cell, with the stress corrected for the finite cutoff."}, "notes": ["r²SCAN leaves the 4f electron of trivalent Ce at the Fermi level, which can make an insulator a metal. A partly filled 4f shell has several states in r²SCAN, and a calculation can end in one that is up to 0.1 eV per atom above the lowest."], "structure": {"cell": {"a": 5.276, "c": 4.023}, "sites": [["Ce", "1a", 0, 0, 0], ["Ni", "2c", "1/3", "2/3", 0], ["Al", "3g", 0.5, 0, 0.5]], "relaxed_in": "r²SCAN", "starting_structure": "a calculated one from the Materials Project", "before_relaxation": {"space_group": "P6/mmm", "cell": {"a": 5.25, "c": 4.016}, "sites": [["Ce", "1a", 0, 0, 0], ["Ni", "2c", "1/3", "2/3", 0], ["Al", "3g", 0.5, 0, 0.5]]}}, "values": {"volume_Å3_per_atom": 16.16, "density_g_per_cm3": 5.79, "formation_energy_eV_per_atom": -0.616, "cohesive_energy_eV_per_atom": 4.63, "band_gap_eV": 0.0, "magnetic_order": "antiferromagnetic", "net_spin_moment_μB_per_formula_unit": 0.0, "largest_atomic_spin_moment_μB": 0.67}, "notes_on_the_results": {"notes": ["Relaxed CeNi₂Al₃: space group P6/mmm, 6 atoms in the primitive cell, 16.16 Å³ per atom, 5.79 g/cm³", "Neighbours: Ce has 6 Ni at 3.05 Å and 12 Al at 3.32 Å. Ni has 6 Al at 2.52 Å, 3 Ni at 3.05 Å and 3 Ce at 3.05 Å. Al has 4 Ni at 2.52 Å, 4 Al at 2.64 Å and 4 Ce at 3.32 Å [icosahedron].", "Formation energy: −0.616 eV per atom, from fcc Ce (space group Fm-3m), ferromagnetic fcc Ni (space group Fm-3m) and fcc Al (space group Fm-3m).", "Magnetism: antiferromagnetic, with no net moment. Spins are opposed in all of the Ce–Ce pairs at 4.02 Å and in 2/3 at 5.28 Å. The spins form alternating (101) layers, 3.0 Å apart. The moments within atomic spheres, whose radii are about 0.4 of each atom's shortest bond and so grow with it, are Ce ±0.67, Ni ±0.03 μB.", "This is the lowest state found from five collinear starts. On the structure relaxed from parallel spins, rougher runs with fewer k-points give the states these energies in meV per Ce, by the share of Ce–Ce pairs that are opposed: this order (all at 4.02 Å and 2/3 at 5.25 Å), −14.4; parallel (0.5 μB on Ce), 0; none at 4.02 Å and 2/3 at 5.25 Å, +4.0; no moments, +35. With each relaxed and with the full k-points, this state lies 17.9 meV per Ce below parallel spins.", "Band gap (r²SCAN): none, so it is a metal. The density of states at the Fermi level, averaged over about 0.1 eV, is 0.75 per eV per atom."]}, "run_times": {"this_calculation": ["VASP, r²SCAN single point, 19 runs: from 5.9 min (6 atoms, 80 k-points, spin-polarised, light settings) to 4.2 h (12 atoms, 144 k-points, spin-polarised, light settings) on 4 vCPUs (AMD EPYC), summing to 18 h.", "VASP, r²SCAN single point (12 atoms, 384 k-points, spin-polarised): 3.0 h on 16 vCPUs (Intel Xeon).", "The learned potential PET-OMat, finite-difference Hessian to precondition DFT's relaxation, 7 runs: from 9 s (6 atoms) to 12 s (12 atoms) on 4 vCPUs, summing to 78 s.", "VASP, r²SCAN relaxation (6 atoms, 288 k-points, 2 steps): 7.7 min on 4 vCPUs (AMD EPYC).", "VASP, r²SCAN relaxation, 4 runs: from 2.6 min (6 atoms, 640 k-points, 2 steps) to 71 min (12 atoms, 96 k-points, spin-polarised, 4 steps) on 16 vCPUs, summing to 3.1 h.", "VASP, r²SCAN relaxation, 2 runs (12 atoms, 384 k-points, spin-polarised): 98 min (5 steps) and 8.0 h (12 steps) on 32 vCPUs.", "VASP, r²SCAN single point with band energies (12 atoms, 384 k-points, bands at 127 k-points, spin-polarised): 3.3 h on 16 vCPUs (AMD EPYC).", "Together these used 531 vCPU-hours."]}}